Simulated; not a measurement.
{"formula": "Ba3Ga2Al3", "space_group": "P6_3/mmc", "property": "surface energy and work function", "of": {"face": "(1 0 -1 1)", "termination": "half a plane of Ba, with Ba at 0.21 Å and Al at 0.35 Å beneath it as cut"}, "method": {"name": "r²SCAN on a slab", "program": "dft", "known_error": "In our r²SCAN tests, work functions were 0.2 eV too low on average and up to 0.7 (37 faces of 16 crystals), and five elements' mean surface energies within 21% of measurement; compounds' are untested."}, "notes": ["The surface stress is rough: in our test on one face of a metal, it went from 0.8 to 1.9 N/m with the mesh and the thickness.", "The cut leaves half of one plane on each side, and a face that ends in a whole plane can have very different values.", "The cut breaks 18.3 Ba–Al (3.51 to 4.06 Å), 11.8 Ba–Ga (3.42 to 3.81 Å), 7.5 Ba–Ba (3.78 to 3.87 Å) and 4.3 Al–Al (2.86 Å) bonds per nm², for the two new faces together.", "The slab is bare and stoichiometric. A learned potential (PET-OMat) chose its cut and starting positions, from which r²SCAN relaxed it, with its middle held. A reconstruction may have been missed, and no other thickness was tried."], "structure": {"cell": {"a": 5.917, "c": 14.858}, "sites": [["Ba", "2a", 0, 0, 0], ["Ba", "4f", "1/3", "2/3", 0.1228], ["Ga", "4f", "1/3", "2/3", 0.6133], ["Al", "6h", 0.839, 0.678, 0.25]], "relaxed_in": "r²SCAN", "starting_structure": "a calculated one from the Materials Project", "slab": {"atoms": 96, "thickness_A": 14.5, "surface_cell": {"a": 11.83, "b": 15.99, "gamma": 79.3}}}, "values": {"surface_energy_J_per_m2": 0.73, "work_function_eV": 2.3, "tensile_surface_stress_averaged_over_directions_N_per_m": 0.6, "outer_atoms_move_out_from_slab_middle_A": {"Ba": -0.35}}, "ground_state": {"method": "r²SCAN", "program": "dft", "energy_above_hull_meV_per_atom": 0, "magnetic_order": "none"}, "notes_on_the_results": {"notes": ["Another cut of this face gives 0.64 J/m², as the mean of its two sides.", "Another cut of this face gives 0.65 J/m², as the mean of its two sides."]}, "run_times": {"this_property": ["The learned potential PET-OMat, first guess at the structure, which DFT may not use (16 atoms): 10 s on 4 vCPUs (AMD EPYC).", "The learned potential PET-OMat, screening and relaxations of candidate slabs, 3 runs (at most 112 atoms): from 55 s to 4.4 min (both of those: 1 face) on 16 vCPUs, summing to 8.7 min.", "r²SCAN relaxation in a fixed cell, 6 runs (cell with vacuum): from 45 s (32 atoms, 21 k-points, 5 steps) to 7.1 min (96 atoms, 12 k-points, 6 steps) on 16 vCPUs (AMD EPYC), summing to 16 min.", "r²SCAN single point, 10 runs: from 35 s (32 atoms, 60 k-points, cell with vacuum) to 5.5 min (96 atoms, 20 k-points, cell with vacuum) on 16 vCPUs (AMD EPYC), summing to 17 min.", "Together these used 11 vCPU-hours.", "These runs were for 6 cuts of its faces together."]}}